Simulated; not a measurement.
{"molecule": "Ru(CO)3", "what": "The cross section and rate for the ionisation of tricarbonylruthenium by electrons, with its polarisability, in the gas", "formula": "C3O3Ru", "ligands": {"CO": "carbonyl"}, "about": "Each species is calculated as one molecule in vacuum, in its lowest form found. Molecules are chosen to fill series, and some have never been made.", "series": ["The ions of M(CO)3, in the gas", "The ions of Ru(CO)2L (L neutral), in the gas", "The ions of RuHₙ(CO)3, in the gas", "The ions of RuFₙ(CO)3, in the gas", "The ions of RuClₙ(CO)3, in the gas", "The ions of RuBrₙ(CO)3, in the gas", "The ions of RuIₙ(CO)3, in the gas", "The ions of Ru(CO)ₙ, in the gas", "The ions of Ru(CO)₃₋ₙ(PF3)ₙ, in the gas"], "method": {"structure": "The lowest form found of the neutral, a singlet, from starts that the learned potential OrbMol-v2 proposed. It was relaxed in ωB97X-D3(BJ), in PySCF.", "cross_section": "The binary-encounter-Bethe (BEB) model of Kim and Rudd (Phys. Rev. A 50, 3954), a formula with no fitted constant, on the binding and kinetic energies of Hartree–Fock orbitals from PySCF 2.15.1. Those are in def2-TZVP. The level with the largest share (97%) of the orbital that ωB97X-D3(BJ)'s ion lacks is moved to ωB97M-V's vertical ionisation energy, as is any that lies above that, and the others keep Hartree–Fock's energies, which are often too deep. The rates depend strongly on those levels, so they're rougher than the peak. It's the total over all the ions that a collision gives, but leaves out excitation followed by autoionisation. Orbitals of like energies are listed together. Atoms beyond Ne have that basis uncontracted, and SBKJC core potentials, after Huo and Kim (Chem. Phys. Lett. 319, 576). Ionisation from those cores is left out.", "on_G₀W₀'s_levels": "The same sum, on ωB97X-D3(BJ)'s orbitals in that basis, with their binding energies from PySCF's G₀W₀ (density-fitted, by analytic continuation), and with no level moved. Each estimates a band of the photoelectron spectrum, without spin–orbit coupling, though beyond about 20 eV a real band often breaks up into satellites. Levels that DFT puts deeper than 40 eV only keep DFT's energies, and are marked so. A level's make-up is Löwdin's, in the free atoms' orbitals.", "dipole_and_polarisability": "ωB97M-V without its VV10 term, in PySCF, with all electrons in x2c-TZVPPall and diffuse functions. The polarisability is the electronic part alone, from the dipole in small static fields."}, "checks_against_measurements": ["On 1 measured peak cross section of a transition metal's compound, BEB on Hartree–Fock's levels is off by 0.30 Å² (2.0%), but that is too few to judge. BEB on G₀W₀'s levels is off by 9.7%.", "The rates, and the cross sections away from the peak, aren't checked.", "On 23 measured first photoelectron bands of transition metals' compounds (mostly closed shells), G₀W₀ is off by a mean of 0.25 eV (2.6%) and at most 0.7 eV, which passes the limit of 5% that was set beforehand. Their deeper levels aren't checked.", "On 16 measured polarisabilities (of hydrides, halides, three metallocenes and OsO4), ωB97M-V is off by a mean of 0.31 Å³ (3.6%), which passes the limit of 6% that was set beforehand, as do its trends. It had no case like this one, so this counts as unchecked."], "vertical_ionisation_energy_eV": {"ωB97M-V": 7.92, "PBE0-D3(BJ)": 8.1, "r²SCAN-D4": 8.23, "B2GP-PLYP-D3(BJ)": 8.4, "CCSD(T)": 8.19}, "Hartree–Fock_orbitals_[binding_eV,kinetic_eV,electrons]": [[8.9, 56.5, 2, "moved to the ionisation energy"], [9.3, 56.8, 2], [10.2, 61.4, 2], [11.2, 60.9, 2], [16.3, 54.2, 2], [17.1, 53.5, 6], [17.6, 52.6, 6], [17.9, 48.9, 2], [18.5, 50.9, 2], [21.7, 69.8, 4], [22.2, 65.1, 2], [40.9, 77.5, 6], [59.6, 59.2, 6], [86.9, 37.0, 2], [309.6, 436.2, 6], [561.8, 794.4, 6]], "BEB_cross_section_Å²": {"8 eV": 0.011, "10 eV": 0.4, "12 eV": 1.12, "15 eV": 2.24, "20 eV": 4.27, "30 eV": 8.25, "50 eV": 11.9, "70 eV": 13.1, "100 eV": 13.3, "200 eV": 11.3, "500 eV": 7.03, "1000 eV": 4.37}, "its_peak": {"eV": 90, "Å²": 13.4}, "BEB_rate_coefficient_for_Maxwellian_electrons_m³_per_s": {"kT = 2 eV": {"value": 5.5e-16, "with_the_methods'_highest_and_lowest_ionisation_energies": [4.6e-16, 5.5e-16]}, "kT = 3 eV": {"value": 3.4e-15, "with_the_methods'_highest_and_lowest_ionisation_energies": [3e-15, 3.4e-15]}, "kT = 5 eV": {"value": 1.8e-14, "with_the_methods'_highest_and_lowest_ionisation_energies": [1.7e-14, 1.8e-14]}, "kT = 10 eV": {"value": 8.7e-14, "with_the_methods'_highest_and_lowest_ionisation_energies": [8.4e-14, 8.7e-14]}}, "on_G₀W₀'s_levels": {"G₀W₀_levels_[binding_eV,kinetic_eV,electrons,make-up]": [[7.8, 56.7, 2, "76% Ru 4d"], [8.5, 57.8, 2, "68% Ru 4d"], [9.0, 62.3, 2, "80% Ru 4d"], [10.1, 62.0, 2, "72% Ru 4d, 23% O 2p"], [14.4, 55.2, 2, "31% O 2p, 31% C 2s"], [15.5, 55.3, 6, "58% O 2p, 27% C 2p"], [15.9, 53.6, 6, "60% O 2p, 30% C 2p"], [16.1, 55.6, 2, "35% O 2p, 20% C 2p"], [16.2, 48.8, 2, "53% O 2p, 36% C 2p"], [18.8, 69.4, 4, "48% O 2p, 21% C 2s"], [19.1, 62.4, 2, "36% O 2p, 28% C 2s"], [34.6, 78.7, 6, "58% O 2s"], [52.1, 60.2, 2, "99% Ru 4p", "DFT's"], [53.3, 59.6, 4, "97% Ru 4p", "DFT's"], [76.3, 37.3, 2, "94% Ru 4s", "DFT's"], [283.0, 435.4, 6, "99% C 1s", "DFT's"], [525.1, 793.7, 6, "100% O 1s", "DFT's"]], "BEB_cross_section_Å²": {"8 eV": 0.0238, "10 eV": 0.654, "12 eV": 1.61, "15 eV": 2.88, "20 eV": 5.77, "30 eV": 10.3, "50 eV": 14.3, "70 eV": 15.5, "100 eV": 15.6, "200 eV": 13.0, "500 eV": 8.01, "1000 eV": 4.95}, "its_peak": {"eV": 84, "Å²": 15.7}, "BEB_rate_coefficient_for_Maxwellian_electrons_m³_per_s": {"kT = 2 eV": 7.9e-16, "kT = 3 eV": 4.6e-15, "kT = 5 eV": 2.4e-14, "kT = 10 eV": 1.1e-13}, "agreement": "Its first level, at 7.84 eV, is 1% below ωB97M-V's vertical ionisation energy without its spin–orbit shift. Its peak is 17% above that on Hartree–Fock's levels, and its rate at kT = 3 eV is 38% above theirs."}, "in_ωB97M-V": {"dipole_moment_D": 2.71, "mean_polarisability_Å³": 12.8}, "atoms_in_ωB97X-D3(BJ)_Å": "Ru 0.000 0.000 0.000; C -0.841 -0.937 -1.456; O -1.192 -1.610 -2.307; C 1.568 0.210 1.096; O 2.556 0.176 1.664; C -0.511 -1.346 1.089; O -0.851 -2.188 1.789", "run_times": ["ωB97X-D3(BJ) relaxations of a neutral species, with its vibrations, and its single points in four functionals and with spin–orbit coupling, and its ions at that structure, its Hartree–Fock orbitals and its dipole in small fields, in PySCF (7 atoms): 839 s on 8 vCPUs (AMD EPYC).", "ωB97X-D3(BJ) single points of a neutral and its cation, with the neutral's Hartree–Fock orbitals and G0W0 levels, in PySCF (7 atoms): 42 s on 4 vCPUs (AMD EPYC)."]}